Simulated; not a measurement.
{"formula": "FrPaO3", "space_group": "Pm-3m", "property": "spin–orbit splittings at the band edges", "method": {"name": "r²SCAN with spin–orbit coupling", "program": "dft", "known_error": "In our tests on 11 semiconductors with no atom heavier than tellurium, r²SCAN's split-off energies were typically 5% under the measured ones (in Carrier and Wei, arXiv:cond-mat/0403409), while its gaps are usually too narrow, and its spin splittings have had only one test against measurement (Sakano et al., arXiv:1205.3005)."}, "notes": ["The bands, and so the gap, were made self-consistent with spin–orbit coupling, with no atom moved.", "The crystal has an inversion, which with time reversal keeps every level twofold, so no band's spins are split.", "The remaining notes are on the crystal's structure and ground state.", "Nearly all the compounds of Fr from which the hull is built are copies of like elements' compounds, so a missing competing phase is likelier than usual.", "Few compounds of Pa have been made, so a missing competing phase is likelier than usual.", "Where empty 5f levels set the gap, that in r²SCAN can be far narrower than a hybrid functional's, and we haven't tested it against measurement.", "With spin–orbit coupling a gap in r²SCAN is usually too narrow, so it needn't be nearer the real one than the gap without."], "structure": {"cell": {"a": 4.459}, "sites": [["Fr", "1a", 0, 0, 0], ["Pa", "1b", 0.5, 0.5, 0.5], ["O", "3c", 0, 0.5, 0.5]], "relaxed_in": "r²SCAN", "starting_structure": "a guess, made by putting other elements into another crystal's structure, with its cell estimated from like compounds, by learned potentials and a fit to DFT's volumes"}, "values": {"r²SCAN_gap_without_the_coupling_eV": 3.0, "r²SCAN_gap_with_the_coupling_eV": 2.28, "valence_top_at": "Γ", "conduction_bottom_at": "R", "valence_split_off_energy_eV": 1.64, "valence_spin_splitting_meV": 0, "valence_spin_splitting_coefficient_α_eV_Å": 0, "conduction_spin_splitting_meV": 0, "conduction_spin_splitting_coefficient_α_eV_Å": 0}, "ground_state": {"method": "r²SCAN", "program": "dft", "energy_above_hull_meV_per_atom": 0, "magnetic_order": "none"}, "notes_on_the_results": {"notes": ["Without the coupling, the valence edge at Γ is a threefold level. With it, the edge there is fourfold, counting spins, and a twofold level lies 1.64 eV lower, which is the split-off energy.", "Without the coupling, the conduction edge isn't a threefold level that lies clear of the other bands, so it gets no split-off energy."]}, "run_times": {"this_property": ["r²SCAN+SOC single point with band energies (5 atoms, 5×5×5 k-mesh, with a search for the band edges over many further k-points): 12 s on 16 vCPUs (Intel Xeon)."]}}